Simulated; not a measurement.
{"formula": "Ir5Sn7", "space_group": "I4mm", "property": "electric field gradients and quadrupole couplings", "method": {"name": "r²SCAN", "program": "dft", "known_error": "These runs use's own PAW data, which differ from the ground state's."}, "notes": ["The gradients are for atoms at rest. Vzz is the tensor's principal value of largest size. A coupling is the size of eQVzz/h, for the isotope's tabulated quadrupole moment Q (Stone, IAEA, INDC(NDS)-0833, 2021). A site's number counts its element's sites in the structure's order.", "Spin–orbit coupling is left out, which can move the gradients at and beside Ir and Sn. In our tests it moved some heavy elements' by next to nothing, and Bi's in Bi₂Se₃ by over half."], "caution": "Some of these results are doubtful; see the notes after them.", "structure": {"cell": {"a": 8.577, "c": 6.503}, "sites": [["Ir", "2a", 0, 0, 0], ["Ir", "8d", 0.2448, 0, 0.3243], ["Sn", "2a", 0, 0, 0.5998], ["Sn", "4b", 0, 0.5, 0.085], ["Sn", "8c", 0.2149, 0.2149, 0.9937]], "relaxed_in": "r²SCAN", "starting_structure": "a calculated one from the Materials Project"}, "values": {"sites": {"Ir1": {"Vzz_1e21_V_per_m2": -1.96, "asymmetry": 0.0, "Vzz_axis": "along c (towards a neighbouring Sn)", "isotope": "191Ir", "quadrupole_coupling_size_MHz": 38.7, "highest_NQR_line_MHz": 19.3}, "Ir2": {"Vzz_1e21_V_per_m2": -7.28, "asymmetry": 0.79, "Vzz_axis": "at 29° to its shortest bond (to Sn)", "isotope": "191Ir", "quadrupole_coupling_size_MHz": 144, "highest_NQR_line_MHz": 78.9}, "Sn1": {"Vzz_1e21_V_per_m2": -22.2, "asymmetry": 0.0}, "Sn2": {"Vzz_1e21_V_per_m2": 5.82, "asymmetry": 0.97}, "Sn3": {"Vzz_1e21_V_per_m2": -26.3, "asymmetry": 0.5}}}, "ground_state": {"method": "r²SCAN", "program": "dft", "energy_above_hull_meV_per_atom": 3, "magnetic_order": "none"}, "notes_on_the_results": {"notes": ["By Löwdin's projections in the DFT code, Ir1's d orbitals hold 8.19 electrons, and dxy + dx²−y² − (dxz + dyz)/2 − dz² is 0.00, with z along the axis of Vzz; Ir2's d orbitals hold 8.21 electrons, and dxy + dx²−y² − (dxz + dyz)/2 − dz² is −0.02, with z along the axis of Vzz. These counts move charge from anions to cations, so they compare only between sites with like neighbours, and to about 0.03 electron. A positive imbalance makes Vzz more positive, but uneven p orbitals, which aren't counted, often outweigh it.", "The gradient at Ir1 and Ir2 is less sure than the known error says.", "At Sn1, Sn2 and Sn3, a coarser mesh of k-points may change the gradient by up to a quarter, or by 0.04 × 10²¹ V/m² where it is small.", "Where the asymmetry is near 1, Vzz's sign and axis say little."]}, "run_times": {"this_property": ["r²SCAN single point with electric field gradients (12 atoms, 768 k-points): 75 s on 4 vCPUs (Intel Xeon).", "r²SCAN single point with electric field gradients on a coarser k-mesh as a check (12 atoms, 360 k-points): 30 s on 4 vCPUs (Intel Xeon).", "r²SCAN single point (12 atoms, 360 k-points): 61 s on 4 vCPUs (Intel Xeon).", "Together these used 11 vCPU-minutes."]}}